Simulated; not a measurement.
{"title": "On β-ZrF₄(100) with one added ZrF₄ unit, one Zr atom takes 1 I in exchange for the surface's halide", "sort": "ligand exchange", "process": "A model of a step in thermal atomic layer etching. Materials and reagents are varied systematically, so this pair needn't be a known or workable etch.", "surface": "β-ZrF₄(100) with one added ZrF₄ unit. The reacting atom is the added Zr. As prepared it has 6 F as neighbours, of which 2 F are terminal. But the starting surface here is a rebuilt form that a search found, 0.06 eV below the prepared one in r²SCAN+rVV10, in which the Zr atom has 6 F as neighbours.", "notation": "Each energy is that of its equation's right side less the left, so it's negative where energy is released. What isn't in square brackets is a gas.", "series": [{"series": "On fluorides and fluorinated surfaces, a metal atom takes 1 I in exchange for the surface's halide", "what_changes": "the surface", "here": "β-ZrF₄(100) with one added ZrF₄ unit"}, {"series": "On surfaces of ZrF₄, a metal atom takes 1 I in exchange for the surface's halide", "what_changes": "the face or the site", "here": "β-ZrF₄(100) with one added ZrF₄ unit"}, {"series": "On β-ZrF₄(100) with one added ZrF₄ unit, one Zr atom takes 1 of an anionic ligand in exchange for the surface's halide", "what_changes": "the ligand", "here": "I"}, {"series": "On β-ZrF₄(100) with one added ZrF₄ unit, one Zr atom takes one I after another", "what_changes": "their number", "here": 1}], "method": {"slab": "The slab was cut from the crystal, at r²SCAN+rVV10's lattice, as a stoichiometric and nonpolar one whose ending the learned potential PET-MAD chose. Both its sides were relaxed in r²SCAN+rVV10 before its lowest atoms were held. One formula unit was then put on top, in the lowest place that the potential found, as a model of a rough surface. A search with that potential then led to a lower form of its top, which DFT confirmed and relaxed. For this record DFT relaxed all but the 54 held atoms of the slab's 165 (Zr₃₃F₁₃₂), in a periodic cell of 12.59 by 12.59 Å at 75° (1.54 nm²) that is 35 Å high.", "dft": "Plane-wave PAW DFT in our DFT code, with a cutoff of 570 eV (around which the plane waves fade out), the Γ point alone, Gaussian smearing of 0.02 eV and a dipole correction. Each gas is one molecule in a box, at the same cutoff. Structures were converged on r²SCAN+rVV10's own forces, to 0.03 eV/Å unless a doubt says otherwise, by our optimiser, in which a learned potential only chooses the next point. Each energy is then a single point with a search for lower electronic states, magnetic ones included. The values in HSE06-D3(BJ), rev-vdW-DF2, RPBE and ωB97M-V are such single points on r²SCAN+rVV10's structures, and not those methods' own minima or saddles. RPBE has no dispersion term, so can put a state that dispersion binds, as it does a large adsorbed molecule, far too high.", "search": "Each changed surface was searched with the potential PET-MAD-S 1.6, learned from r²SCAN without spin, with D3(BJ) added, in 144 to 480 relaxations from random starts, short hot dynamics, ligands placed anew and hops of anions. Only forms in which every ligand is whole and bonded to the reacting atom, and no other metal atom has moved by over 1.6 Å, were counted. Those counts include a deeper search, from new starts and with more moves of anions, for the surface without its Zr atom and 4 F. The vacancy was also searched without the limit on moves, which gained 0.1 eV at most. More starts were then made from these states' forms and their relatives' (with other ligands, or more or fewer, on this slab or a like one), and most were first relaxed and ranked with a second learned potential. Such a start led DFT to the given form of [the starting surface] and [the surface with 1 I on its Zr atom and 1 F fewer]. This record's counts and times leave out that ranking, and the starts that weren't kept. Molecules' shapes and spins were searched with the learned potential OrbMol-v2. DFT relaxed the lowest one or few of each, and its own lowest is given. A lower form may exist.", "crystal": "The bulk crystal is ZrF₄ in the space group C2/c, relaxed in r²SCAN+rVV10, with a 3×3×4 mesh of k-points."}, "known_errors": ["This sort missed our check against the temperatures at which chlorosilanes and TiCl₄ begin to etch fluoride powders, which tests only an order. Over 17 cases, the energy of an atom's whole removal from one flat face in r²SCAN+rVV10 put 28 of 38 like pairs (74%) in the measured order, where the mark was 75% and chance gives 50%. Those cases rest on seven slabs, and no other ligand or sort of surface was tested.", "A search with twice the effort and another seed led DFT to a form of one of the changed surfaces over 0.1 eV lower in 11 of 46 repeated cases (by up to 1.33 eV). Those repeats were made without any deeper search. On halides, slabs with 1.5 to 2.1 times the atoms changed 12 cases' energies by 0.076 eV on average (2.1% of their mean size), and by at most 0.22. VASP, on the same structures and where it found the same total moments, changed 26 cases' energies by 0.035 eV on average (1.3% of their mean size), and by at most 0.18. A finer k-mesh changed 24 cases' energies by 0.007 eV on average (0.2% of their mean size), and by at most 0.08.", "With two or more ligands on the atom, one search alone can miss a far lower form. ", "Molecules and crystals passed our check of the changes between like cases, against measured or tabulated enthalpies, which include the vibrations that these energies lack. r²SCAN+rVV10's mean errors, with their shares of the enthalpies' mean size, were 0.17 eV (5%) for 19 sublimations of halides, 0.10 eV (9%) for 13 gaseous dimers and adducts, 0.31 eV (33%) for 9 gas reactions that each exchange two to four F for Cl (half of it from InF₃ alone) and 0.33 eV (35%) for 4 reactions that form gaseous acetylacetonates. In the first two groups its values mostly lie above the enthalpies. On r²SCAN+rVV10's structures the four shares were 4, 8, 50 and 52% in HSE06-D3(BJ); 11, 10, 39 and 46% in rev-vdW-DF2; 43, 42, 41 and 53% in RPBE; 4, 5, 35 and 24% in ωB97M-V.", "Energies are electronic ones, extrapolated to no smearing, with no zero-point, thermal or entropy terms and no spin–orbit coupling. They hold for this slab and coverage, and the slab's size wasn't varied for this case.", "These are differences between minima. No barrier was calculated, nor any decomposition of the ligands, and each gas is the one written molecule, though some would condense or form larger ones."], "values": [{"quantity": "energy to take up the last ligand from its acid", "definition": "[the starting surface] + HI → [the surface with 1 I on its Zr atom and 1 F fewer] + HF", "eV": {"r²SCAN+rVV10": 0.28, "HSE06-D3(BJ)": 0.03, "rev-vdW-DF2": 0.24, "RPBE": 0.24, "ωB97M-V": 0.31}, "agreement": "The 4 methods with dispersion agree on the sign, and span 0.28 eV, or 100% of r²SCAN+rVV10's value. RPBE, without dispersion, has the same sign as r²SCAN+rVV10."}, {"quantity": "energy for the atom to leave with its ligands", "definition": "[the surface with 1 I on its Zr atom and 1 F fewer] → [the surface without its Zr atom and 4 F] + ZrF₃I", "eV": {"r²SCAN+rVV10": 2.12, "HSE06-D3(BJ)": 1.74, "rev-vdW-DF2": 1.34, "RPBE": -0.76, "ωB97M-V": 2.16}, "agreement": "The 4 methods with dispersion agree on the sign, and span 0.82 eV, or 39% of r²SCAN+rVV10's value. RPBE, without dispersion, has the opposite sign to r²SCAN+rVV10."}, {"quantity": "energy for the atom to leave as its plain halide", "definition": "[the starting surface] → [the surface without its Zr atom and 4 F] + ZrF₄", "eV": {"r²SCAN+rVV10": 2.1, "HSE06-D3(BJ)": 1.54, "rev-vdW-DF2": 1.21, "RPBE": -0.87, "ωB97M-V": 2.12}, "agreement": "The 4 methods with dispersion agree on the sign, and span 0.91 eV, or 43% of r²SCAN+rVV10's value. RPBE, without dispersion, has the opposite sign to r²SCAN+rVV10."}, {"quantity": "energy of the whole removal from this site", "definition": "[the starting surface] + HI → [the surface without its Zr atom and 4 F] + ZrF₃I + HF", "eV": {"r²SCAN+rVV10": 2.4, "HSE06-D3(BJ)": 1.77, "rev-vdW-DF2": 1.58, "RPBE": -0.51, "ωB97M-V": 2.47}, "agreement": "The 4 methods with dispersion agree on the sign, and span 0.89 eV, or 37% of r²SCAN+rVV10's value. RPBE, without dispersion, has the opposite sign to r²SCAN+rVV10."}, {"quantity": "energy of the whole removal from the bulk crystal", "definition": "[one Zr atom's share of the bulk crystal] + HI → ZrF₃I + HF", "eV": {"r²SCAN+rVV10": 2.89, "HSE06-D3(BJ)": 2.52, "rev-vdW-DF2": 2.26, "RPBE": 0.73, "ωB97M-V": 2.97}, "agreement": "The 4 methods with dispersion agree on the sign, and span 0.71 eV, or 25% of r²SCAN+rVV10's value. RPBE, without dispersion, has the same sign as r²SCAN+rVV10."}, {"quantity": "energy to take up the last ligand from another reagent", "definition": "[the starting surface] + SiI₄ → [the surface with 1 I on its Zr atom and 1 F fewer] + SiFI₃", "eV": {"r²SCAN+rVV10": -0.29, "HSE06-D3(BJ)": -0.34, "rev-vdW-DF2": -0.26, "RPBE": -0.24, "ωB97M-V": -0.27}, "agreement": "The 4 methods with dispersion agree on the sign, and span 0.08 eV, or 28% of r²SCAN+rVV10's value. RPBE, without dispersion, has the same sign as r²SCAN+rVV10."}, {"quantity": "energy of the whole removal from this site by that reagent", "definition": "[the starting surface] + SiI₄ → [the surface without its Zr atom and 4 F] + ZrF₃I + SiFI₃", "eV": {"r²SCAN+rVV10": 1.83, "HSE06-D3(BJ)": 1.4, "rev-vdW-DF2": 1.08, "RPBE": -1.0, "ωB97M-V": 1.89}, "agreement": "The 4 methods with dispersion agree on the sign, and span 0.81 eV, or 44% of r²SCAN+rVV10's value. RPBE, without dispersion, has the opposite sign to r²SCAN+rVV10."}], "notes": ["HSE06-D3(BJ), rev-vdW-DF2 and above all RPBE put the prepared surface below the rebuilt one, which shifts their values wherever only one side is rebuilt.", "With 1 I, 1 of the surface's own F has gone to a new site, and that state's energy includes this, on which the methods can differ much."], "states": {"about": "All of these are r²SCAN+rVV10's, unless a key names another method. An atom's number is its place in the cell, and a bonded neighbour is any atom within about 1.3 times the sum of the covalent radii. A slab's gap and edges are those of the whole thin slab at its k-points, surface states and underside included, so they aren't the material's own. Where a molecule has no bound empty level, its LUMO is a state of its box. The dipole is the whole cell's, and is positive where its positive end is on top. Numbers differ from state to state. Positions are those of the reacting atom, its ligands and their bonded neighbours, or of the atoms around a vacancy, with the vacuum along +z.", "each": [{"state": "the starting surface", "formula": "Zr₃₃F₁₃₂", "other_starts_relaxed_by_dft_lie_higher_by_eV": [0.06], "bonded_neighbours_Å": {"Zr161": "F164 1.88, F146 2.00, F165 2.04, F162 2.07, F141 2.07, F163 2.08"}, "bonds_that_tie_it_to_the_surface_Å": {"Zr161": [2.0, 2.04, 2.07, 2.07, 2.08]}, "bader_charges_e": {"Zr161": 2.88}, "gap_eV": {"r²SCAN+rVV10": 5.35, "HSE06-D3(BJ)": 6.89}, "band_edges_from_the_vacuum_eV": {"r²SCAN+rVV10": {"highest_filled": -10.2, "lowest_empty": -4.84}, "HSE06-D3(BJ)": {"highest_filled": -11.37, "lowest_empty": -4.48}}, "dipole_e_Å": 0.36, "positions_Å": "F141 9.02 8.54 17.37; F146 10.94 7.50 18.76; Zr161 9.47 8.69 19.39; F162 7.69 9.72 19.18; F163 10.50 10.39 18.79; F164 9.75 8.88 21.24; F165 8.31 7.00 19.41"}, {"state": "the surface with 1 I on its Zr atom and 1 F fewer", "formula": "Zr₃₃IF₁₃₁", "other_starts_relaxed_by_dft_lie_higher_by_eV": [0.17, 0.18, 0.18, 0.37], "bonded_neighbours_Å": {"Zr161": "F162 1.88, F163 1.98, F164 2.04, F146 2.05, F141 2.10, I165 2.98"}, "bonds_that_tie_it_to_the_surface_Å": {"Zr161": [1.98, 2.04, 2.05, 2.1]}, "ligands'_bonds_to_metal_atoms_Å": ["I: I165–Zr26 3.05, I165–Zr161 2.98"], "rise_from_its_starting_place_Å": 0.22, "bader_charges_e": {"Zr161": 2.78, "I165": -0.49}, "gap_eV": {"r²SCAN+rVV10": 2.97, "HSE06-D3(BJ)": 3.8}, "band_edges_from_the_vacuum_eV": {"r²SCAN+rVV10": {"highest_filled": -7.86, "lowest_empty": -4.89}, "HSE06-D3(BJ)": {"highest_filled": -8.33, "lowest_empty": -4.52}}, "dipole_e_Å": 0.31, "positions_Å": "Zr26 12.32 7.25 17.02; F141 7.89 9.51 18.93; F146 10.32 7.65 17.89; Zr161 9.61 8.52 19.60; F162 9.46 8.73 21.47; F163 10.33 10.22 18.87; F164 8.31 6.96 19.39; I165 12.37 7.47 20.06"}, {"state": "HI", "formula": "HI", "bonded_neighbours_Å": {"H1": "I2 1.61"}, "bader_charges_e": {"H1": -0.06, "I2": 0.06}}, {"state": "HF", "formula": "HF", "bonded_neighbours_Å": {"H1": "F2 0.92"}, "bader_charges_e": {"H1": 0.72, "F2": -0.72}}, {"state": "the surface without its Zr atom and 4 F", "formula": "Zr₃₂F₁₂₈", "other_starts_relaxed_by_dft_lie_higher_by_eV": [0.28], "bonded_neighbours_Å": {"F141": "Zr21 1.88", "F160": "Zr23 1.87", "Zr21": "F141 1.88, F142 1.91, F114 2.12, F111 2.14, F127 2.17, F110 2.21, F128 2.25", "Zr30": "F147 1.87, F128 2.02, F117 2.04, F134 2.04, F139 2.05, F109 2.12", "Zr26": "F148 1.87, F118 2.07, F122 2.08, F120 2.08, F125 2.10, F126 2.15, F121 2.20", "Zr22": "8 F at 2.07 to 2.14"}, "gap_eV": {"r²SCAN+rVV10": 5.56, "HSE06-D3(BJ)": 7.06}, "dipole_e_Å": 0.02, "positions_Å": "Zr21 5.99 9.62 17.95; Zr22 8.85 8.41 15.14; Zr26 12.36 7.21 17.04; Zr30 7.30 5.73 17.91; F141 6.92 10.15 19.50; F160 11.33 11.30 18.92"}, {"state": "ZrF₃I", "formula": "ZrIF₃", "bonded_neighbours_Å": {"Zr1": "F4 1.89, F3 1.89, F2 1.89, I5 2.72"}, "bader_charges_e": {"Zr1": 2.59, "F2": -0.68, "F3": -0.68, "F4": -0.68, "I5": -0.56}, "homo_lumo_gap_eV": {"r²SCAN+rVV10": 4.82, "HSE06-D3(BJ)": 5.56}, "positions_Å": "Zr1 8.31 8.23 7.94; F2 8.45 9.50 6.54; F3 8.22 6.51 7.18; F4 9.87 8.34 9.01; I5 6.10 8.72 9.45"}, {"state": "ZrF₄", "formula": "ZrF₄", "bonded_neighbours_Å": {"Zr1": "F5 1.90, F3 1.90, F2 1.90, F4 1.90"}, "bader_charges_e": {"Zr1": 2.75, "F5": -0.69}}, {"state": "SiI₄", "formula": "SiI₄", "bonded_neighbours_Å": {"Si1": "I5 2.44, I3 2.44, I2 2.44, I4 2.44"}, "bader_charges_e": {"Si1": 2.04, "I5": -0.51}}, {"state": "SiFI₃", "formula": "SiI₃F", "bonded_neighbours_Å": {"Si1": "F2 1.58, I5 2.42, I3 2.42, I4 2.42"}, "bader_charges_e": {"Si1": 2.5, "F2": -0.87, "I5": -0.54}}]}, "run_times": ["r²SCAN+rVV10 relaxation in our DFT code, with the learned potential PET-MAD choosing the steps, 11 runs (160 to 165 atoms): 61 to 646 s each on 16 vCPUs (AMD EPYC, AMD EPYC 9755, Intel Xeon).", "r²SCAN+rVV10 single point in our DFT code, with a search for lower electronic states, 11 runs (160 to 165 atoms): 142 to 329 s each on 16 vCPUs (AMD EPYC, AMD EPYC 9755, Intel Xeon, Intel Xeon 6975P-C).", "search for low forms with the learned potential PET-MAD and D3(BJ), 5 runs (160 to 165 atoms): 2,609 to 4,687 s each on 16 vCPUs (AMD EPYC, Intel Xeon).", "search for low forms with the learned potential PET-MAD and D3(BJ) (165 atoms): 3,458 s on 32 vCPUs (AMD EPYC).", "rev-vdW-DF2 single point in our DFT code, with a search for lower electronic states, 4 runs (160 to 165 atoms): 96 to 187 s each on 16 vCPUs (AMD EPYC, AMD EPYC 9755).", "RPBE single point in our DFT code, with a search for lower electronic states, 4 runs (160 to 165 atoms): 77 to 146 s each on 16 vCPUs (AMD EPYC, AMD EPYC 9755).", "HSE06-D3(BJ) single point in our DFT code, with a search for lower electronic states, 2 runs (165 atoms): 23 to 24 s each on one H100.", "ωB97M-V single point in our DFT code, with a search for lower electronic states, 2 runs (165 atoms): 74 to 79 s each on one H100.", "search for a molecule's low forms with the learned potential OrbMol-v2, 6 runs (2 to 5 atoms): 9 to 17 s each on 8 vCPUs (AMD EPYC, Intel Xeon).", "r²SCAN+rVV10 relaxation of a molecule in our DFT code, with the learned potential OrbMol-v2 choosing the steps, 6 runs (2 to 5 atoms): 12 to 20 s each on 16 vCPUs (AMD EPYC).", "r²SCAN+rVV10 single point of a molecule in our DFT code, with a search for lower electronic states, 6 runs (2 to 5 atoms): 32 to 153 s each on 8 vCPUs (AMD EPYC, Intel Xeon).", "rev-vdW-DF2 single point of a molecule in our DFT code, with a search for lower electronic states, 6 runs (2 to 5 atoms): 18 to 56 s each on 8 vCPUs (AMD EPYC, AMD EPYC 9755).", "RPBE single point of a molecule in our DFT code, with a search for lower electronic states, 6 runs (2 to 5 atoms): 9 to 31 s each on 8 vCPUs (AMD EPYC, AMD EPYC 9755).", "HSE06-D3(BJ) single point of a molecule in our DFT code, with a search for lower electronic states, 2 runs (2 atoms): 19 to 23 s each on 8 vCPUs (AMD EPYC).", "ωB97M-V single point of a molecule in our DFT code, with a search for lower electronic states, 2 runs (2 atoms): 66 to 90 s each on 8 vCPUs (AMD EPYC).", "HSE06-D3(BJ) single point in our DFT code, with a search for lower electronic states, 2 runs (160 atoms): 21 to 22 s each on one H200.", "ωB97M-V single point in our DFT code, with a search for lower electronic states, 2 runs (160 atoms): 59 to 61 s each on one H200.", "HSE06-D3(BJ) single point of a molecule in our DFT code, with a search for lower electronic states (5 atoms): 34 s on 16 vCPUs (Intel Xeon).", "ωB97M-V single point of a molecule in our DFT code, with a search for lower electronic states (5 atoms): 75 s on 16 vCPUs (AMD EPYC).", "HSE06-D3(BJ) single point of a molecule in our DFT code, with a search for lower electronic states, 3 runs (5 atoms): 11 to 17 s each on one H200.", "ωB97M-V single point of a molecule in our DFT code, with a search for lower electronic states, 3 runs (5 atoms): 14 to 20 s each on one H200.", "r²SCAN+rVV10 single point of the bulk crystal in our DFT code, with a search for lower electronic states (30 atoms): 18 s on 16 vCPUs (AMD EPYC).", "rev-vdW-DF2 single point of the bulk crystal in our DFT code, with a search for lower electronic states (30 atoms): 11 s on 16 vCPUs (AMD EPYC).", "RPBE single point of the bulk crystal in our DFT code, with a search for lower electronic states (30 atoms): 10 s on 16 vCPUs (AMD EPYC).", "HSE06-D3(BJ) single point of the bulk crystal in our DFT code, with a search for lower electronic states (30 atoms): 23 s on one H200.", "ωB97M-V single point of the bulk crystal in our DFT code, with a search for lower electronic states (30 atoms): 36 s on one H200."]}